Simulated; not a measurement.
{"formula": "Zr3FeRu2", "space_group": "P4/mmm", "property": "electric field gradients and quadrupole couplings", "method": {"name": "r²SCAN", "program": "dft", "known_error": "In our tests on 74 crystals, none a known magnet or with a U, 83 quadrupole couplings lay typically 10% from the measured ones, but small ones can be far off, and in four salts with nearly degenerate d orbitals Fe's Mössbauer splittings were mostly 1.6 to 3 times too large."}, "notes": ["The gradients are for atoms at rest. Vzz is the tensor's principal value of largest size. A coupling is the size of eQVzz/h, for the isotope's tabulated quadrupole moment Q (Stone, IAEA, INDC(NDS)-0833, 2021). A site's number counts its element's sites in the structure's order.", "The gradients are those of the magnetic state, whose order, uneven filling of the orbitals or slight distortion can give a site a gradient or an asymmetry that the structure's symmetry forbids. Where it makes a site's atoms differ, the largest is given. An NQR line leaves out the hyperfine field of that order, which would split it.", "The remaining notes are on the crystal's structure and ground state.", "r²SCAN puts the magnetic metals Cr, Fe and Co too low in energy beside many of their compounds, so one that has been made can seem unstable, most of all where that element is among its competing phases.", "r²SCAN can give a metal moments that are too large, or that the real one lacks, and can choose the wrong order."], "caution": "Some of these results are doubtful; see the notes after them.", "values": {"sites": {"Zr1": {"Vzz_1e21_V_per_m2": null}, "Zr2": {"Vzz_1e21_V_per_m2": null}, "Fe": {"Vzz_1e21_V_per_m2": 0.52, "asymmetry": 0.0}, "Ru": {"Vzz_1e21_V_per_m2": 0.49, "asymmetry": 0.0, "Vzz_axis": "along c", "isotope": "101Ru", "quadrupole_coupling_size_MHz": 5.42, "highest_NQR_line_MHz": 1.63}}}, "structure": {"cell": {"a": 3.243, "c": 9.682}, "sites": [["Zr", "1a", 0, 0, 0], ["Zr", "2g", 0, 0, 0.3385], ["Fe", "1d", 0.5, 0.5, 0.5], ["Ru", "2h", 0.5, 0.5, 0.1675]], "relaxed_in": "r²SCAN", "starting_structure": "a calculated one from the Alexandria database"}, "ground_state": {"method": "r²SCAN", "program": "dft", "energy_above_hull_meV_per_atom": 37, "magnetic_order": "antiferromagnetic"}, "notes_on_the_results": {"notes": ["In 10²¹ V/m², Vzz comes out as −0.48 (asymmetry 0.00) at Zr1 and +0.47 (asymmetry 0.00) at Zr2. That isn't given as a value, since it changes much with the k-points.", "At Ru, a coarser mesh of k-points changes the gradient by 23%.", "By Löwdin's projections, Ru's d orbitals hold 7.44 electrons, and dxy + dx²−y² − (dxz + dyz)/2 − dz² is +0.01, with z along the axis of Vzz. These counts move charge from anions to cations, so they compare only between sites with like neighbours, and to about 0.03 electron. A positive imbalance makes Vzz more positive, but uneven p orbitals, which aren't counted, often outweigh it.", "At Fe, a coarser mesh of k-points may change the gradient by up to a quarter, or by 0.04 × 10²¹ V/m² where it is small."]}, "run_times": {"this_property": ["r²SCAN single point with electric field gradients, 2 runs (12 atoms, spin-polarised): 15 s (484 k-points) and 36 s (900 k-points) on 16 vCPUs (AMD EPYC).", "r²SCAN single point (12 atoms, 484 k-points, spin-polarised): 27 s on 16 vCPUs (AMD EPYC).", "Together these used 21 vCPU-minutes."]}}